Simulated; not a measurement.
{"formula": "Ba3Au4Ge2", "space_group": "C2/m", "property": "Mössbauer parameters", "of": {"nucleus": "197Au"}, "method": {"name": "r²SCAN", "program": "dft", "known_error": "Those of linear gold(I) were 11 to 38% too small, and those of square-planar gold(III) up to 1.9 mm/s off, most of all where the measured one is near zero."}, "notes": ["Spin–orbit coupling is left out, which can move the gradients at and beside Au. In our tests it moved some heavy elements' by next to nothing, and Bi's in Bi₂Se₃ by over half.", "Where the asymmetry is near 1, the signs and Vzz's axis say little.", "The line was fitted to shifts from −1.47 to +2.45 mm/s, so one outside that range may be further off."], "values": {"sites": {"Au1": {"isomer_shift_mm_per_s": null, "quadrupole_splitting_mm_per_s": 3.9, "Vzz_1e21_V_per_m2": 32.5, "asymmetry": 0.91, "Vzz_axis": "at 89° to its shortest bond (to Ge)"}, "Au2": {"isomer_shift_mm_per_s": null, "quadrupole_splitting_mm_per_s": 3.9, "Vzz_1e21_V_per_m2": 35.3, "asymmetry": 0.51, "Vzz_axis": "at 89° to its shortest bond (to Ge)"}}}, "structure": {"cell": {"a": 12.28, "b": 4.582, "c": 9.214, "beta": 99.58}, "sites": [["Ba", "2a", 0, 0, 0], ["Ba", "4i", 0.3309, 0, 0.3316], ["Au", "4i", 0.0564, 0, 0.3802], ["Au", "4i", 0.2841, 0, 0.9302], ["Ge", "4i", 0.3949, 0, 0.7136]], "relaxed_in": "r²SCAN", "starting_structure": "a calculated one from the Alexandria database"}, "ground_state": {"method": "r²SCAN", "program": "dft", "energy_above_hull_meV_per_atom": 41, "magnetic_order": "none"}, "notes_on_the_results": {"notes": ["The parameters are for atoms at rest. Velocities are for the γ ray of 77.3 keV. The splitting has the sign of eQVzz, for the ground level's tabulated quadrupole moment Q of +547 mb (Stone, IAEA, INDC(NDS)-0833, 2021). A site's number counts its element's sites in the structure's order.", "At Au1 the isomer shift comes out as +4.68 mm/s.", "At Au2 the isomer shift comes out as +5.03 mm/s.", "By Löwdin's projections in the DFT code, Au1's d orbitals hold 9.64 electrons, and dxy + dx²−y² − (dxz + dyz)/2 − dz² is −0.07, with z along the axis of Vzz; Au2's d orbitals hold 9.70 electrons, and dxy + dx²−y² − (dxz + dyz)/2 − dz² is −0.03, with z along the axis of Vzz. These counts move charge from anions to cations, so they compare only between sites with like neighbours, and to about 0.03 electron. A positive imbalance makes Vzz more positive, but uneven p orbitals, which aren't counted, often outweigh it.", "The isomer shift is against a source in Pt, from the density at the nucleus by a straight line that is fitted to the measured shifts of 12 sites. It misses those by nearly a fifth of their range, so the shift isn't given as a value."]}, "run_times": {"this_property": ["r²SCAN single point with electric field gradients (9 atoms, 1,620 k-points): 52 s on 16 vCPUs (Intel Xeon).", "r²SCAN single point with electric field gradients on a coarser k-mesh as a check (9 atoms, 784 k-points): 2.8 min on 4 vCPUs (Intel Xeon).", "r²SCAN single point (9 atoms, 384 k-points): 19 s on 16 vCPUs (AMD EPYC).", "Together these used 30 vCPU-minutes."]}}